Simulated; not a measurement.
{"formula": "Sr2CrO4", "space_group": "Pna2_1", "property": "surface energy and band edges", "of": {"face": "(0 0 1)", "terminations": ["SrO, with O at 0.69 Å beneath it as cut", "Sr, with O at 0.08 Å beneath it as cut"]}, "method": {"name": "r²SCAN+U (U = 1 eV on Cr) on a slab", "program": "dft"}, "notes": ["The slab's two sides differ, so its energy and stress are their means, and any pair of numbers is in the order of the terminations.", "With a U, the d or f electrons at a face may have several states, and no other was sought.", "The slab is bare and stoichiometric. A learned potential (PET-OMat) chose its cut.", "The remaining notes are on the crystal's structure and ground state.", "In our tests on oxides, the gap in r²SCAN with a U missed measured ones by 0.5 eV on average, and was about as often too wide as too narrow.", "r²SCAN+U can choose the wrong magnetic order, or give one to a crystal that really has none."], "caution": "Some of these results are doubtful; see the notes after them.", "values": {"mean_surface_energy_J_per_m2": null, "ionisation_energy_eV": null, "electron_affinity_eV": null}, "structure": {"cell": {"a": 14.157, "b": 5.809, "c": 10.014}, "sites": [["Sr", "4a", 0.0477, 0.2282, 0], ["Sr", "4a", 0.1199, 0.1908, 0.3641], ["Sr", "4a", 0.1301, 0.7219, 0.7755], ["Sr", "4a", 0.2048, 0.6903, 0.1389], ["Cr", "4a", 0.0245, 0.2755, 0.65], ["Cr", "4a", 0.2286, 0.6954, 0.4917], ["O", "4a", 0.0129, 0.054, 0.7671], ["O", "4a", 0.0302, 0.475, 0.22], ["O", "4a", 0.0453, 0.7798, 0.0056], ["O", "4a", 0.1225, 0.8422, 0.5258], ["O", "4a", 0.1386, 0.3634, 0.5996], ["O", "4a", 0.1997, 0.14, 0.135], ["O", "4a", 0.2061, 0.445, 0.9295], ["O", "4a", 0.2558, -0.0007, 0.8579]], "relaxed_in": "r²SCAN+U (U = 1 eV on Cr)", "starting_structure": "a measured one from the Crystallography Open Database", "slab": {"atoms": 168, "thickness_A": 30.0, "surface_cell": {"a": 5.81, "b": 14.16, "gamma": 90.0}}}, "ground_state": {"method": "r²SCAN+U", "program": "dft", "energy_above_hull_meV_per_atom": 0, "magnetic_order": "antiferromagnetic", "kind_of_order_is_decided_in_this_method": false}, "notes_on_the_results": {"notes": ["As cut, the slab has an electric field inside, from a polar cut or from charge that passes between its sides, and it wasn't relaxed. Another termination of this face needn't have one. Such a field tilts a slab's levels, and makes its energy depend on its thickness. So its figures are unreliable, and none is given as a value.", "The cut breaks 19.5 Sr–O (2.47 to 2.62 Å) bonds per nm², besides 2.4 Sr–O (3.47 Å) contacts, for the two new faces together.", "The remaining notes are on the crystal's structure and ground state.", "The magnetic order is undecided, since the lowest states are too close to rank with confidence."], "on_the_method": {"known_error": "None applies, since it gives no value."}}, "run_times": {"this_property": ["The learned potential PET-OMat, first guess at the structure, which DFT may not use (56 atoms): 22 s on 4 vCPUs (AMD EPYC).", "The learned potential PET-OMat, screening and relaxations of candidate slabs, 7 runs: from 9 s (at most 96 atoms) to 19 min (at most 200 atoms, 11 faces) on 16 vCPUs (AMD EPYC), summing to 29 min.", "r²SCAN+U relaxation in a fixed cell, 12 runs (spin-polarised): from 71 s (56 atoms, 16 k-points, 6 steps) to 13 min (168 atoms, 8 k-points, cell with vacuum, 7 steps) on 16 vCPUs, summing to 49 min.", "r²SCAN+U relaxation in a fixed cell (168 atoms, 21 k-points, spin-polarised, cell with vacuum, 6 steps): 43 min on 32 vCPUs (Intel Xeon).", "r²SCAN+U single point, 22 runs (spin-polarised): from 30 s (56 atoms, 6 k-points, cell with vacuum) to 17 min (56 atoms, 320 k-points) on 16 vCPUs, summing to 87 min.", "r²SCAN+U single point, 4 runs (spin-polarised, cell with vacuum): from 14 min (112 atoms, 60 k-points) to 30 min (168 atoms, 40 k-points) on 32 vCPUs, summing to 86 min.", "r²SCAN+U single point with band energies, 3 runs (spin-polarised): from 21 s (56 atoms, 8 k-points, bands at 1 k-point) to 8.9 min (112 atoms, 15 k-points, bands at 22 k-points, cell with vacuum) on 16 vCPUs (AMD EPYC), summing to 15 min.", "r²SCAN+U single point with band energies (168 atoms, 40 k-points, bands at 22 k-points, spin-polarised, cell with vacuum): 1.9 h on 32 vCPUs (Intel Xeon).", "HSE06 single point with band energies (56 atoms, 8 k-points, bands at 2 k-points, spin-polarised): 3.4 min on 32 vCPUs (Intel Xeon).", "HSE06 single point, 2 runs (56 atoms, 6 k-points, spin-polarised, cell with vacuum): 63 to 90 min each on 16 vCPUs (AMD EPYC).", "HSE06 single point (112 atoms, 8 k-points, spin-polarised, cell with vacuum): 8.5 h on 32 vCPUs (Intel Xeon).", "Together these used 492 vCPU-hours.", "These runs were for 5 cuts of its faces together."]}}